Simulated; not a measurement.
{"formula": "Ta2WMn", "space_group": "Fm-3m", "property": "Bader charges", "method": {"name": "r²SCAN, with Bader's analysis of the density", "program": "our DFT code", "known_error": "In our tests on over 100 crystals, our DFT code's and VASP's mean charges of an element differed by 0.01 e in the median, and by about 0.3 e at most, in perchlorates, where our DFT code's match a calculation with all the electrons."}, "notes": ["A Bader charge is not an oxidation state: in a salt it's usually smaller, and in an alloy it also counts how the atoms share the space.", "Our own script averages the atoms' charges, and gives any maximum of the density on a bond between two like atoms of a non-metal or metalloid to those atoms.", "Electrons between the atoms, as in an electride, count as an atom's unless the density has a maximum there.", "The values leave out spin–orbit coupling.", "The remaining notes are on the crystal's structure and ground state.", "r²SCAN can give a metal moments that are too large, or that the real one lacks, and can choose the wrong order."], "values": {"mean_charges_e": {"Ta": 0.71, "W": -1.05, "Mn": -0.36}, "mean_basin_volumes_Å3": {"Ta": 14.8, "W": 19.4, "Mn": 13.5}}, "structure": {"cell": {"a": 6.304}, "sites": [["Ta", "8c", 0.25, 0.25, 0.25], ["W", "4a", 0, 0, 0], ["Mn", "4b", 0.5, 0.5, 0.5]], "relaxed_in": "r²SCAN", "starting_structure": "a calculated one from the Alexandria database"}, "ground_state": {"method": "r²SCAN", "program": "our DFT code", "energy_above_hull_meV_per_atom": 91, "magnetic_order": "ferromagnetic"}, "run_times": {"this_property": ["Our DFT code, r²SCAN single point with Bader charges (4 atoms, 3,456 k-points, spin-polarised): 61 s on 4 vCPUs (Intel Xeon)."]}}